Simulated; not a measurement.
{"formula": "YTiAs", "space_group": "I4/mmm", "property": "plasma frequency and Fermi velocity", "method": {"name": "r²SCAN", "program": "The DFT code and BoltzTraP2 26.3.1", "known_error": "In our tests on 28 metals, its plasma frequencies missed the measured ones by 13% in the median and were mostly too high, most of all in the magnets Fe and FeSn, at 1.7 and 2.6 times the measured."}, "notes": ["BoltzTraP2 interpolated the bands from 375 irreducible k-points. The sums over the Fermi surface are at 300 K, without spin–orbit coupling, averaged over magnetic domains. The plasma frequency is Drude's, unscreened. All electrons are taken to have one mean free path λ, which isn't calculated. Correlations that make electrons heavier are left out.", "These are the figures of the magnetic order that is given, and can change much with that order.", "The remaining notes are on the crystal's structure and ground state.", "r²SCAN can give a metal moments that are too large, or that the real one lacks, and can choose the wrong order."], "caution": "The crystal's structure or ground state is in some doubt; see the notes after the results.", "structure": {"cell": {"a": 4.007, "c": 15.267}, "sites": [["Y", "4e", 0, 0, 0.1746], ["Ti", "4c", 0, 0.5, 0], ["As", "4e", 0, 0, 0.375]], "relaxed_in": "r²SCAN", "starting_structure": "a calculated one from the Alexandria database"}, "values": {"plasma_frequency_eV": 2.38, "rms_fermi_velocity_1e5_m_per_s": 2.74, "resistivity_times_mean_free_path_1e-16_ohm_m2": 24.7, "lowest_plasma_frequency_eV": 1.82, "highest_plasma_frequency_eV": 2.62, "resistivity_times_mean_free_path_along_best_axis_1e-16_ohm_m2": 20.6, "resistivity_times_mean_free_path_along_worst_axis_1e-16_ohm_m2": 41.6}, "ground_state": {"method": "r²SCAN", "program": "dft", "energy_above_hull_meV_per_atom": 88, "magnetic_order": "antiferromagnetic"}, "notes_on_the_results": {"notes": ["The plasma frequency is 2.62 eV in the ab plane and 1.82 along c, with a root mean square of 2.38. On their own k-mesh, these sums have 0.59 states per eV and atom at the Fermi level.", "The resistivity times λ is 20.6 × 10⁻¹⁶ Ω m² in the ab plane and 41.6 along c, with a harmonic mean of 24.7.", "The remaining notes are on the crystal's structure and ground state.", "In its magnetic order, a distortion strains the crystal by up to 0.3%, which is averaged out in the structure that is given."]}, "run_times": {"this_property": ["r²SCAN single point with band energies, 5 runs (12 atoms, 400 k-points, spin-polarised): from 45 s (bands at 320 k-points) to 71 s (bands at 62 k-points) on 16 vCPUs, summing to 4.8 min.", "BoltzTraP2, band interpolation and Boltzmann transport, 3 runs (12 atoms, 16 bands): from 3 s (156 irreducible k-points) to 5 s (375 irreducible k-points) on 4 vCPUs (Intel Xeon), summing to 12 s.", "Together these used 78 vCPU-minutes."]}}